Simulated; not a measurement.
{"formula": "La3Ni6Zn2", "space_group": "Im-3m", "property": "optical response and colour of a metal", "method": {"name": "r²SCAN", "program": "dft", "known_error": "In our tests on 21 metals, its reflectance near 633 nm missed the measured one by 4 percentage points in the median, but by 19 to 28 in copper, TiN and AuAl₂, and in an earlier test by 38 in VN."}, "notes": ["The spectrum is that of independent particles, without local fields or spin–orbit coupling. The free electrons' damping isn't calculated, but taken as 0.1 eV. The transitions between bands are smeared by 0.1 eV, and their lifetimes, which would smooth peaks and dips, are left out.", "A reflectance is a flat surface's at normal incidence, and the colour is that of its mirror reflection in daylight. They and ε are means over polarisations. The film is free-standing and has that mean ε, and the sunlight is AM1.5G. The sphere is far smaller than the wavelength, and a value for a range is a mean over photon energy.", "r²SCAN misplaces the f levels of La, so the transitions from or to them are unreliable.", "The lowest plasmon is taken as the first energy at which ε₁ rises through zero with an ε₂ under 2, or under 5 if that zero is sharp. The strongest peak of energy loss can lie far higher. Over 8 eV ε₁ often grazes zero, so the plasmon can be many eV wide, and another zero could have counted. Its energy hasn't been tested against measurement."], "values": {"unscreened_plasma_energy_of_free_electrons_eV": 2.07, "lowest_plasmon_eV": 12.81, "interband_onset_eV": null, "reflectance_percent": {"450 nm": 58, "550 nm": 60, "633 nm": 62, "650 nm": 63}, "permittivity_at_633_nm": {"ε1": -4.9, "ε2": 28}, "interband_ε2": {"0.5 eV": 68, "0.75 eV": 59, "1 eV": 43, "1.25 eV": 38, "1.5 eV": 37, "2 eV": 27, "3 eV": 14, "5 eV": 8.1}, "plasmonic_quality_−ε1/ε2_at_633_nm": 0.18, "colour_CIELAB": {"L*": 82, "a*": 1, "b*": 4, "C*": 4}, "sunlight_absorbed_by_an_opaque_piece_percent": 39, "daylight_through_a_10_nm_film_percent": 20, "absorption_of_a_small_sphere_in_water_um2_per_um3": {"400 to 700 nm": 14, "700 to 1350 nm": 3.7}, "mean_interband_ε2_from_800_to_2500_nm": 48}, "structure": {"cell": {"a": 9.085}, "sites": [["La", "12e", 0.298, 0, 0], ["Ni", "24h", 0, 0.3365, 0.3365], ["Zn", "8c", 0.25, 0.25, 0.25]], "relaxed_in": "r²SCAN", "starting_structure": "a calculated one from the Alexandria database"}, "ground_state": {"method": "r²SCAN", "program": "dft", "energy_above_hull_meV_per_atom": 26, "magnetic_order": "none"}, "notes_on_the_results": {"notes": ["The mean ε₁ first rises through zero at 0.24 eV, but with an ε₂ of 81 that is too damped to count as a plasmon. The lowest zero that is sharp, or has little loss, is the plasmon at 12.81 eV.", "Up to 8 eV, the mean ε₂ of the transitions between bands has a local peak of 71 at 0.6 eV. It is already over 1 at 0.3 eV, the lowest energy that is looked at, so no onset is given. A clear window, in which it stays under 1 just above the plasmon, is looked for only where the plasmon lies under 5 eV.", "The absorption of a small sphere of it in water has no strong, clear peak between 0.5 and 5 eV, but rises to 66 μm² per μm³ by 5 eV. The sphere's plasmon needs ε₁ near −3.5 and a small ε₂."]}, "run_times": {"this_property": ["r²SCAN single point with independent-particle optics (22 atoms, 6×6×6 k-mesh, 409 bands, k·p interpolation between the k-points): 7.5 min on 4 vCPUs (Intel Xeon)."]}}